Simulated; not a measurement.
{"formula": "Y4IrCl5", "space_group": "C2/m", "property": "band gap", "method": {"name": "HSE06, without phonons or spin–orbit coupling", "program": "dft", "known_error": "In our tests HSE06 left no gap in two magnets that are measured to have one of about 1 eV or more."}, "notes": ["The calculation keeps the crystal's symmetry, so it could miss a gap that needs orbitals or charges to order, or atoms to pair.", "The remaining notes are on the crystal's structure and ground state.", "Without a U, r²SCAN+rVV10 can turn an insulating oxide or halide with moments into a metal.", "r²SCAN+rVV10 can give a metal moments that are too large, or that the real one lacks, and can choose the wrong order."], "caution": "The crystal's structure or ground state is in some doubt; see the notes after the results.", "values": {"band_gap_eV": 0.0}, "structure": {"cell": {"a": 17.751, "b": 3.892, "c": 8.165, "beta": 105.6}, "sites": [["Y", "4i", 0.1557, 0, 0.0921], ["Y", "4i", 0.4961, 0, 0.7695], ["Ir", "2a", 0, 0, 0], ["Cl", "2c", 0, 0, 0.5], ["Cl", "4i", 0.3245, 0, 0.1442], ["Cl", "4i", 0.3242, 0, 0.664]], "relaxed_in": "r²SCAN+rVV10", "starting_structure": "a calculated one from the Alexandria database"}, "ground_state": {"method": "r²SCAN+rVV10", "program": "dft", "energy_above_hull_meV_per_atom": 33, "band_gap_eV": 0.0, "band_gap_with_spin_orbit_eV": 0.0, "magnetic_order": "ferromagnetic", "kind_of_order_is_decided_in_this_method": false}, "notes_on_the_results": {"notes": ["Neither spin has a gap at the Fermi level in HSE06.", "The remaining notes are on the crystal's structure and ground state.", "The magnetic order is undecided, since the lowest states are too close to rank with confidence."]}, "run_times": {"this_property": ["HSE06 single point with band energies (10 atoms, 80 k-points, bands at 9 k-points, spin-polarised): 2.0 min on 16 vCPUs (Intel Xeon).", "PBEsol+U single point (10 atoms, 10 k-points, spin-polarised): 8 s on 4 vCPUs (Intel Xeon).", "HSE06 single point (10 atoms, 80 k-points, spin-polarised): 64 s on 16 vCPUs (Intel Xeon).", "Together these used 50 vCPU-minutes."]}}